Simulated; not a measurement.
{"formula": "Dy3CuGeS7", "space_group": "P6_3", "property": "relaxed structure and formation energy", "method": {"name": "r²SCAN", "program": "our DFT code", "known_error": "On compounds of trivalent lanthanides with 4f in the core in our tests, it missed measured volumes by 1.5% and five formation enthalpies by 0.1 eV per atom on average. Its competing phases and elements may have used any of our builds. Put on one zero, their energies agreed within 0.13 meV per atom in nine of ten, but about one magnetic run in fifty ended in another state."}, "notes": ["A learned potential took the relaxation's first steps, and DFT finished it. No distortion of lower symmetry was looked for, except any that an order of spins or orbitals brings, so the crystal may be unstable against one.", "The hull is built from a list of measured and predicted phases of these elements, in the same method. Most of those were relaxed by a learned potential and then loosely by DFT, which in a few left the potential's cell as it was.", "A label such as S1 counts that element's sites, in the structure's order.", "Our list of phases has no other structure of this formula, so none was compared.", "Dy is calculated as trivalent, with its 4f electrons held in the core, so their moment and levels are left out. Its PAW file is pslibrary's, regenerated with an added f projector that was set by agreement with VASP.", "Holding 4f in the core leaves false steps in formation energy from one lanthanide to the next. The energy above the hull mostly cancels these steps. A frozen 4f shell overstates the lanthanides' contraction. In our r²SCAN tests against measured cells, insulators' volumes were typically 2% too large with Pr or Nd and 1 to 2% too small with Dy to Tm, against 0.5% too large with Y, La or Lu.", "r²SCAN puts Cu's and Ag's filled d levels too high, so such a compound's gap is typically 0.6 to 1.1 eV too narrow, and can close."], "structure": {"cell": {"a": 9.822, "c": 5.837}, "sites": [["Dy", "6c", 0.1357, 0.3582, 0], ["Cu", "2a", 0, 0, 0.0665], ["Ge", "2b", "1/3", "2/3", 0.4181], ["S", "2b", "1/3", "2/3", 0.7933], ["S", "6c", 0.1013, 0.2586, 0.5451], ["S", "6c", 0.0982, 0.577, 0.2587]], "relaxed_in": "r²SCAN", "before_relaxation": {"source": "a calculated one from the Materials Project", "space_group": "P6_3", "cell": {"a": 9.884, "c": 5.815}, "sites": [["Dy", "6c", 0.1311, 0.357, 0], ["Cu", "2a", 0, 0, 0.0584], ["Ge", "2b", "1/3", "2/3", 0.4179], ["S", "2b", "1/3", "2/3", 0.7969], ["S", "6c", 0.098, 0.259, 0.5372], ["S", "6c", 0.0985, 0.5802, 0.2551]]}}, "values": {"formation_energy_eV_per_atom": -1.683, "energy_above_hull_meV_per_atom": 0, "band_gap_eV": 2.13, "gap_is_direct": true, "least_direct_gap_eV": 2.13, "density_g_per_cm3": 5.78, "volume_Å3_per_atom": 20.32, "magnetic_order_without_4f_moments": "none", "dimensions_of_bonding": 3, "is_polar": true, "nearest_neighbours_Å": {"Ge–S": 2.19, "Cu–S": 2.22, "Dy–S": 2.73}, "neighbours": {"Dy": "8 S at 2.73 to 3.30 Å and 1 Cu at 3.10 Å", "Cu": "3 S at 2.22 Å, 2 Cu at 2.92 Å and 3 Dy at 3.10 Å [CuS₃ trigonal plane]", "Ge": "4 S (1 at 2.19 and 3 at 2.22 Å) [GeS₄ tetrahedron, angles 104 to 115°]", "S1": "1 Ge at 2.19 Å and 3 Dy at 2.92 Å", "S2": "1 Cu at 2.22 Å and 4 Dy (1 at 2.73, 2 at 2.79 and 1 at 3.30 Å)", "S3": "1 Ge at 2.22 Å and 3 Dy (1 at 2.80, 1 at 2.88 and 1 at 3.02 Å)"}, "shortest_distances_of_other_pairs_Å": {"Dy–Ge": 3.61}, "lowest_mixture_of_other_formulas": [{"formula": "Dy2S3", "space_group": "Ia-3", "share_of_atoms": 0.625, "formation_energy_eV_per_atom": -2.412, "structure_is_by_analogy": true}, {"formula": "Cu5Ge2S7", "space_group": "C2", "share_of_atoms": 0.233, "formation_energy_eV_per_atom": -0.427, "structure_is_by_analogy": true}, {"formula": "GeS2", "space_group": "P2_1/c", "share_of_atoms": 0.138, "formation_energy_eV_per_atom": -0.402, "structure_is_from": "the Materials Project"}, {"formula": "Ge", "share_of_atoms": 0.004}], "energy_above_that_mixture_meV_per_atom": -21}, "measured": ["Measured: density 5.839 g/cm³ (hexagonal, calculated from X-ray cell)."], "notes_on_the_results": {"notes": ["Through its 8 S, Dy shares faces with 2 Dy, edges with 4 Dy, 1 Cu and 1 Ge, and corners with 6 Dy, 2 Cu and 2 Ge. Through its 3 S, Cu shares edges with 3 Dy, and corners with 6 Dy. Through its 4 S, Ge shares edges with 3 Dy, and corners with 6 Dy.", "The formation energy is relative to hcp Dy (taken without spin, though weak 5d moments would lower that metal by about 20 meV per atom in r²SCAN with 4f frozen), fcc Cu, diamond Ge and orthorhombic S₈.", "The relaxed crystal is itself among the listed phases, one from the Materials Project, and the Materials Project or the COD lists a sample in its space group.", "No moments survive from a start with parallel spins.", "The band gap is direct, at a point near k = (0, 0, 0.33). Here k is in the reciprocal axes of the conventional cell."]}, "run_times": {"relaxation_and_ground_state": ["The learned potential PET-OMat, first guess at the structure, which DFT may not use (24 atoms): 9 s on 4 vCPUs (AMD EPYC).", "Our DFT code, r²SCAN single point (24 atoms, 36 k-points, spin-polarised): 50 s on 4 vCPUs (AMD EPYC).", "Our DFT code, r²SCAN single point (24 atoms, 112 k-points): 18 s on 16 vCPUs (AMD EPYC).", "Our DFT code, r²SCAN relaxation (24 atoms, 36 k-points, 6 steps): 19 s on 16 vCPUs (AMD EPYC).", "Our DFT code, r²SCAN single point with band energies, 2 runs (24 atoms, 36 k-points): 14 s (bands at 13 k-points) and 28 s (bands at 53 k-points) on 16 vCPUs (AMD EPYC).", "Together these used 25 vCPU-minutes."]}}